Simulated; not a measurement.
{"formula": "Cs2KAlP2", "space_group": "Ibam", "property": "electric field gradients and quadrupole couplings", "method": {"name": "r²SCAN+rVV10", "program": "dft", "known_error": "In our tests on 74 crystals, 83 quadrupole couplings of various elements lay typically 10% from the measured ones, and within 25% four times in five, though small ones can be far off."}, "notes": ["The gradients are for atoms at rest. Vzz is the tensor's principal value of largest size. A coupling is the size of eQVzz/h, for the isotope's tabulated quadrupole moment Q (Stone, IAEA, INDC(NDS)-0833, 2021).", "The remaining notes are on the crystal's structure and ground state.", "The gap in r²SCAN+rVV10 is typically 20 to 30% too narrow, by our tests."], "caution": "Some of these results are doubtful; see the notes after them.", "values": {"sites": {"Cs": {"Vzz_1e21_V_per_m2": -9.56, "asymmetry": 0.98, "isotope": "133Cs", "quadrupole_coupling_size_MHz": 0.793, "highest_NQR_line_MHz": 0.152}, "K": {"Vzz_1e21_V_per_m2": -4.67, "asymmetry": 0.32, "isotope": "39K", "quadrupole_coupling_size_MHz": 6.81, "highest_NQR_line_MHz": 3.46}, "Al": {"Vzz_1e21_V_per_m2": -0.39, "asymmetry": 0.54, "Vzz_axis": "along c", "isotope": "27Al", "quadrupole_coupling_size_MHz": 1.38, "highest_NQR_line_MHz": 0.395}, "P": {"Vzz_1e21_V_per_m2": -3.51, "asymmetry": 0.14}}}, "structure": {"cell": {"a": 7.417, "b": 15.579, "c": 6.519}, "sites": [["Cs", "8j", 0.247, 0.3226, 0], ["K", "4a", 0, 0, 0.25], ["Al", "4b", 0.5, 0, 0.25], ["P", "8j", 0.1753, 0.5825, 0]], "relaxed_in": "r²SCAN+rVV10", "starting_structure": "a calculated one from the Alexandria database"}, "ground_state": {"method": "r²SCAN+rVV10", "program": "dft", "energy_above_hull_meV_per_atom": 0, "magnetic_order": "none"}, "notes_on_the_results": {"notes": ["By Löwdin's projections, Al's p orbital along the axis of Vzz holds 0.58 electrons, and the two across it 0.62 each on average. These counts move charge from anions to cations, so they compare only between sites with like neighbours, and to about 0.03 electron. In our tests an imbalance of under 0.2 electron followed the gradient poorly.", "Where the asymmetry is near 1, Vzz's sign and axis say little."]}, "run_times": {"this_property": ["r²SCAN+rVV10 single point with electric field gradients (12 atoms, 120 k-points): 35 s on 4 vCPUs (Intel Xeon).", "r²SCAN+rVV10 single point (12 atoms, 120 k-points): 40 s on 4 vCPUs (Intel Xeon).", "Together these used 5.0 vCPU-minutes."]}}